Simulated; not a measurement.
{"material": "amorphous Ga₀.₇Y₀.₃O₁.₅ on 4H-SiC", "family": "amorphous insulators on GaN and silicon carbide", "design": {"channel": "4H-SiC", "host": "Ga", "guest": "Y", "share": 0.3, "nitrogen": 0}, "what": "one periodic stack of amorphous Ga₀.₇Y₀.₃O₁.₅ and 4H-SiC(0001), with two interfaces", "formula": "Ga31Y13C120H24O78Si120", "method": "Quenched from the melt with the learned potential PET-MAD, and partly relaxed in r²SCAN with the channel's inner planes held. The barriers use this stack's line-up, HSE06 edges for the channel, and dielectric-dependent PBE0 edges for the vibrating glass. The channel is two mirrored halves, whose backs are capped with hydrogen and face each other across a gap.", "check_against_measurements": {"summary": "Barriers for holes were compared with 18 photoemission values from three groups, mostly of simple oxides on GaN. A change of insulator within one group's values was 0.63 eV off, against 1.03 eV for predicting no change, but among the metal oxides alone it was hardly better than predicting no change. Barriers for electrons failed the same check (1.6 eV off, no better than no change), and oxynitrides, the interface's own dipole and the other properties are unchecked.", "properties": {"barrier for holes": {"bar": "missed, with an error in a change of 0.63 eV, where 0.5 was allowed and predicting no change gives 1.03", "least_change_taken_as_resolved": "0.65 eV"}}, "failed": {"barrier for electrons": "an error in a change of 1.63 eV, against a bar of 0.50 and 1.60 for predicting no change"}}, "known_limit": "Against 12 measured cases on GaN and SiC, ten of this method's conduction edges were within about 0.8 eV, as often high as low. MgO's was about 3 eV too low, and that of an oxide of Al and Ti 1.5 eV too high. So a change in the barrier for electrons between insulators was no better than predicting none.", "caveats": ["By our own rule, a cell is partly crystallised if its cations' strongest Bragg peak is over half a perfect crystal's. Glassy ones have 0.15 to 0.4 of it, and some lie between.", "The hybrid's gaps of these glasses can miss those of real films by about 2 eV either way. Silica's is 9.9 eV against a measured 8.9 (Afanas'ev and Stesmans, 2000), and MgO's barriers on GaN are 2.3 eV for holes and 0.1 for electrons, against a measured 1.2 and 2.8 (Supardan and colleagues, 2019)."], "quench_ps": 13.8, "partly_crystallised": false, "strongest_bragg_peak_of_the_cations": 0.202, "barriers_ev": {"electrons": -0.185, "holes": 2.259}, "r2scan_gap_at_one_k_point_ev": 2.221, "largest_force_left_ev_angstrom": 0.102, "structure_from_learned_potential": {"lattice_angstrom": [[9.228, 5.328, 0.0], [-9.228, 5.328, 0.0], [0.0, 0.0, 45.655]], "sites_fractional": [["Si", 0.0004, 0.5031, 0.6], ["Si", 0.1642, 0.8348, 0.6008], ["Si", 0.0006, 0.0037, 0.5991], ["Si", 0.1681, 0.3346, 0.5988], ["Si", 0.3283, 0.6672, 0.6009], ["Si", 0.333, 0.1712, 0.6015], ["Si", 0.5003, 0.5069, 0.6013], ["Si", 0.6697, 0.8404, 0.6007], ["Si", 0.4992, 0.9992, 0.6007], ["Si", 0.6659, 0.3323, 0.6023], ["Si", 0.8325, 0.6721, 0.6015], ["Si", 0.8365, 0.1723, 0.5992], ["C", 0.1652, 0.6696, 0.5864], ["C", 0.3329, 0.0026, 0.5877], ["C", 0.1675, 0.1683, 0.5859], ["C", 0.333, 0.5031, 0.5866], ["C", 0.4986, 0.8326, 0.5871], ["C", 0.5016, 0.3375, 0.588], ["C", 0.6669, 0.6718, 0.587], ["C", 0.8344, 0.0045, 0.5862], ["C", 0.6667, 0.1682, 0.587], ["C", 0.8314, 0.5016, 0.5882], ["C", 0.9996, 0.8364, 0.5864], ["C", 0.0016, 0.3374, 0.5859], ["Si", 0.1665, 0.6673, 0.5451], ["Si", 0.333, 0.0005, 0.5458], ["Si", 0.167, 0.1666, 0.5448], ["Si", 0.3336, 0.5008, 0.5452], ["Si", 0.4996, 0.8328, 0.5455], ["Si", 0.5005, 0.3342, 0.5459], ["Si", 0.6667, 0.6676, 0.5456], ["Si", 0.8332, 0.0004, 0.5449], ["Si", 0.6664, 0.1671, 0.5454], ["Si", 0.8325, 0.5001, 0.5459], ["Si", 0.9999, 0.8336, 0.5452], ["Si", 0.0002, 0.3341, 0.5448], ["C", 0.1667, 0.5, 0.5314], ["C", 0.3333, 0.8333, 0.5314], ["C", 0.1667, 1.0, 0.5314], ["C", 0.3333, 0.3333, 0.5314], ["C", 0.5, 0.6667, 0.5314], ["C", 0.5, 0.1667, 0.5314], ["C", 0.6667, 0.5, 0.5314], ["C", 0.8333, 0.8333, 0.5314], ["C", 0.6667, 1.0, 0.5314], ["C", 0.8333, 0.3333, 0.5314], ["C", 0.0, 0.6667, 0.5314], ["C", 0.0, 0.1667, 0.5314], ["Si", 0.1667, 0.5, 0.4899], ["Si", 0.3333, 0.8333, 0.4899], ["Si", 0.1667, 1.0, 0.4899], ["Si", 0.3333, 0.3333, 0.4899], ["Si", 0.5, 0.6667, 0.4899], ["Si", 0.5, 0.1667, 0.4899], ["Si", 0.6667, 0.5, 0.4899], ["Si", 0.8333, 0.8333, 0.4899], ["Si", 0.6667, 1.0, 0.4899], ["Si", 0.8333, 0.3333, 0.4899], ["Si", 0.0, 0.6667, 0.4899], ["Si", 0.0, 0.1667, 0.4899], ["C", 0.1667, 0.6667, 0.4761], ["C", 0.3333, 0.0, 0.4761], ["C", 0.1667, 0.1667, 0.4761], ["C", 0.3333, 0.5, 0.4761], ["C", 0.5, 0.8333, 0.4761], ["C", 0.5, 0.3333, 0.4761], ["C", 0.6667, 0.6667, 0.4761], ["C", 0.8333, 0.0, 0.4761], ["C", 0.6667, 0.1667, 0.4761], ["C", 0.8333, 0.5, 0.4761], ["C", 0.0, 0.8333, 0.4761], ["C", 0.0, 0.3333, 0.4761], ["Si", 0.1667, 0.6667, 0.4348], ["Si", 0.3333, 0.0, 0.4348], ["Si", 0.1667, 0.1667, 0.4348], ["Si", 0.3333, 0.5, 0.4348], ["Si", 0.5, 0.8333, 0.4348], ["Si", 0.5, 0.3333, 0.4348], ["Si", 0.6667, 0.6667, 0.4348], ["Si", 0.8333, 0.0, 0.4348], ["Si", 0.6667, 0.1667, 0.4348], ["Si", 0.8333, 0.5, 0.4348], ["Si", 0.0, 0.8333, 0.4348], ["Si", 0.0, 0.3333, 0.4348], ["C", 1.0, 0.5, 0.4211], ["C", 0.1667, 0.8333, 0.4211], ["C", 0.0, 0.0, 0.4211], ["C", 0.1667, 0.3333, 0.4211], ["C", 0.3333, 0.6667, 0.4211], ["C", 0.3333, 0.1667, 0.4211], ["C", 0.5, 0.5, 0.4211], ["C", 0.6667, 0.8333, 0.4211], ["C", 0.5, 1.0, 0.4211], ["C", 0.6667, 0.3333, 0.4211], ["C", 0.8333, 0.6667, 0.4211], ["C", 0.8333, 0.1667, 0.4211], ["Si", 1.0, 0.5, 0.3796], ["Si", 0.1667, 0.8333, 0.3796], ["Si", 0.0, 0.0, 0.3796], ["Si", 0.1667, 0.3333, 0.3796], ["Si", 0.3333, 0.6667, 0.3796], ["Si", 0.3333, 0.1667, 0.3796], ["Si", 0.5, 0.5, 0.3796], ["Si", 0.6667, 0.8333, 0.3796], ["Si", 0.5, 1.0, 0.3796], ["Si", 0.6667, 0.3333, 0.3796], ["Si", 0.8333, 0.6667, 0.3796], ["Si", 0.8333, 0.1667, 0.3796], ["C", 0.1667, 0.6667, 0.3658], ["C", 0.3333, 0.0, 0.3658], ["C", 0.1667, 0.1667, 0.3658], ["C", 0.3333, 0.5, 0.3658], ["C", 0.5, 0.8333, 0.3658], ["C", 0.5, 0.3333, 0.3658], ["C", 0.6667, 0.6667, 0.3658], ["C", 0.8333, 0.0, 0.3658], ["C", 0.6667, 0.1667, 0.3658], ["C", 0.8333, 0.5, 0.3658], ["C", 0.0, 0.8333, 0.3658], ["C", 0.0, 0.3333, 0.3658], ["H", 0.1667, 0.6667, 0.3424], ["H", 0.3333, 0.0, 0.3424], ["H", 0.1667, 0.1667, 0.3424], ["H", 0.3333, 0.5, 0.3424], ["H", 0.5, 0.8333, 0.3424], ["H", 0.5, 0.3333, 0.3424], ["H", 0.6667, 0.6667, 0.3424], ["H", 0.8333, 0.0, 0.3424], ["H", 0.6667, 0.1667, 0.3424], ["H", 0.8333, 0.5, 0.3424], ["H", 0.0, 0.8333, 0.3424], ["H", 0.0, 0.3333, 0.3424], ["Si", 0.9986, 0.4983, 0.0015], ["Si", 0.1614, 0.8316, 0.9989], ["Si", 0.9974, 0.9951, 0.9998], ["Si", 0.1668, 0.335, 0.0016], ["Si", 0.3341, 0.6678, 0.0016], ["Si", 0.3316, 0.1692, 0.9979], ["Si", 0.4987, 0.4991, 0.002], ["Si", 0.6707, 0.8334, 0.9996], ["Si", 0.5001, 0.9984, 0.9994], ["Si", 0.6607, 0.3284, 0.9994], ["Si", 0.8289, 0.6611, 0.0004], ["Si", 0.8345, 0.1655, 0.9992], ["C", 0.1661, 0.6673, 0.0138], ["C", 0.3318, 0.0006, 0.0118], ["C", 0.1653, 0.1657, 0.0126], ["C", 0.3317, 0.5009, 0.015], ["C", 0.5013, 0.8334, 0.0134], ["C", 0.4966, 0.3298, 0.014], ["C", 0.6668, 0.6661, 0.0145], ["C", 0.8346, 0.0, 0.014], ["C", 0.6657, 0.1644, 0.0131], ["C", 0.8298, 0.4952, 0.0135], ["C", 0.9964, 0.8294, 0.014], ["C", 0.9997, 0.3328, 0.0143], ["Si", 0.1666, 0.6671, 0.0553], ["Si", 0.3332, 0.0006, 0.0543], ["Si", 0.1667, 0.1664, 0.0548], ["Si", 0.3329, 0.5004, 0.0558], ["Si", 0.5006, 0.8337, 0.0551], ["Si", 0.4992, 0.332, 0.0551], ["Si", 0.6673, 0.6671, 0.0554], ["Si", 0.8336, 0.9999, 0.055], ["Si", 0.6664, 0.1661, 0.0547], ["Si", 0.8323, 0.499, 0.0551], ["Si", 0.9991, 0.8326, 0.0551], ["Si", 0.9997, 0.333, 0.0555], ["C", 0.1667, 0.5, 0.0688], ["C", 0.3333, 0.8333, 0.0688], ["C", 0.1667, 1.0, 0.0688], ["C", 0.3333, 0.3333, 0.0688], ["C", 0.5, 0.6667, 0.0688], ["C", 0.5, 0.1667, 0.0688], ["C", 0.6667, 0.5, 0.0688], ["C", 0.8333, 0.8333, 0.0688], ["C", 0.6667, 1.0, 0.0688], ["C", 0.8333, 0.3333, 0.0688], ["C", 0.0, 0.6667, 0.0688], ["C", 0.0, 0.1667, 0.0688], ["Si", 0.1667, 0.5, 0.1103], ["Si", 0.3333, 0.8333, 0.1103], ["Si", 0.1667, 1.0, 0.1103], ["Si", 0.3333, 0.3333, 0.1103], ["Si", 0.5, 0.6667, 0.1103], ["Si", 0.5, 0.1667, 0.1103], ["Si", 0.6667, 0.5, 0.1103], ["Si", 0.8333, 0.8333, 0.1103], ["Si", 0.6667, 1.0, 0.1103], ["Si", 0.8333, 0.3333, 0.1103], ["Si", 0.0, 0.6667, 0.1103], ["Si", 0.0, 0.1667, 0.1103], ["C", 0.1667, 0.6667, 0.1241], ["C", 0.3333, 0.0, 0.1241], ["C", 0.1667, 0.1667, 0.1241], ["C", 0.3333, 0.5, 0.1241], ["C", 0.5, 0.8333, 0.1241], ["C", 0.5, 0.3333, 0.1241], ["C", 0.6667, 0.6667, 0.1241], ["C", 0.8333, 0.0, 0.1241], ["C", 0.6667, 0.1667, 0.1241], ["C", 0.8333, 0.5, 0.1241], ["C", 0.0, 0.8333, 0.1241], ["C", 0.0, 0.3333, 0.1241], ["Si", 0.1667, 0.6667, 0.1655], ["Si", 0.3333, 0.0, 0.1655], ["Si", 0.1667, 0.1667, 0.1655], ["Si", 0.3333, 0.5, 0.1655], ["Si", 0.5, 0.8333, 0.1655], ["Si", 0.5, 0.3333, 0.1655], ["Si", 0.6667, 0.6667, 0.1655], ["Si", 0.8333, 0.0, 0.1655], ["Si", 0.6667, 0.1667, 0.1655], ["Si", 0.8333, 0.5, 0.1655], ["Si", 0.0, 0.8333, 0.1655], ["Si", 0.0, 0.3333, 0.1655], ["C", 1.0, 0.5, 0.1791], ["C", 0.1667, 0.8333, 0.1791], ["C", 0.0, 0.0, 0.1791], ["C", 0.1667, 0.3333, 0.1791], ["C", 0.3333, 0.6667, 0.1791], ["C", 0.3333, 0.1667, 0.1791], ["C", 0.5, 0.5, 0.1791], ["C", 0.6667, 0.8333, 0.1791], ["C", 0.5, 1.0, 0.1791], ["C", 0.6667, 0.3333, 0.1791], ["C", 0.8333, 0.6667, 0.1791], ["C", 0.8333, 0.1667, 0.1791], ["Si", 1.0, 0.5, 0.2206], ["Si", 0.1667, 0.8333, 0.2206], ["Si", 0.0, 0.0, 0.2206], ["Si", 0.1667, 0.3333, 0.2206], ["Si", 0.3333, 0.6667, 0.2206], ["Si", 0.3333, 0.1667, 0.2206], ["Si", 0.5, 0.5, 0.2206], ["Si", 0.6667, 0.8333, 0.2206], ["Si", 0.5, 1.0, 0.2206], ["Si", 0.6667, 0.3333, 0.2206], ["Si", 0.8333, 0.6667, 0.2206], ["Si", 0.8333, 0.1667, 0.2206], ["C", 0.1667, 0.6667, 0.2344], ["C", 0.3333, 0.0, 0.2344], ["C", 0.1667, 0.1667, 0.2344], ["C", 0.3333, 0.5, 0.2344], ["C", 0.5, 0.8333, 0.2344], ["C", 0.5, 0.3333, 0.2344], ["C", 0.6667, 0.6667, 0.2344], ["C", 0.8333, 0.0, 0.2344], ["C", 0.6667, 0.1667, 0.2344], ["C", 0.8333, 0.5, 0.2344], ["C", 0.0, 0.8333, 0.2344], ["C", 0.0, 0.3333, 0.2344], ["H", 0.1667, 0.6667, 0.2578], ["H", 0.3333, 0.0, 0.2578], ["H", 0.1667, 0.1667, 0.2578], ["H", 0.3333, 0.5, 0.2578], ["H", 0.5, 0.8333, 0.2578], ["H", 0.5, 0.3333, 0.2578], ["H", 0.6667, 0.6667, 0.2578], ["H", 0.8333, 0.0, 0.2578], ["H", 0.6667, 0.1667, 0.2578], ["H", 0.8333, 0.5, 0.2578], ["H", 0.0, 0.8333, 0.2578], ["H", 0.0, 0.3333, 0.2578], ["O", 0.8512, 0.1835, 0.6358], ["Y", 0.2611, 0.0833, 0.7665], ["O", 0.7804, 0.0327, 0.8846], ["Ga", 0.978, 0.9735, 0.7163], ["O", 0.5921, 0.5039, 0.7615], ["O", 0.274, 0.9724, 0.7301], ["Y", 0.5032, 0.7089, 0.6663], ["Ga", 0.2624, 0.2821, 0.9363], ["O", 0.9094, 0.8258, 0.8489], ["Ga", 0.1569, 0.6677, 0.6623], ["Y", 0.5262, 0.3866, 0.6716], ["O", 0.8258, 0.65, 0.9639], ["Ga", 0.07, 0.9888, 0.8328], ["Ga", 0.5016, 0.4041, 0.7972], ["O", 0.3286, 0.6674, 0.9642], ["O", 0.8627, 0.6307, 0.792], ["O", 0.7067, 0.233, 0.9125], ["Ga", 0.4279, 0.8293, 0.9384], ["Y", 0.2558, 0.7803, 0.8179], ["Ga", 0.3028, 0.9927, 0.6905], ["O", 0.3272, 0.1833, 0.6372], ["O", 0.3113, 0.5654, 0.7438], ["O", 0.0595, 0.3484, 0.7682], ["Ga", 0.1653, 0.5034, 0.9472], ["O", 0.3344, 0.6202, 0.8071], ["Ga", 0.7537, 0.1915, 0.8771], ["O", 0.6803, 0.5004, 0.9064], ["O", 0.3036, 0.8139, 0.6873], ["O", 0.6827, 0.863, 0.637], ["Y", 0.8696, 0.0357, 0.9315], ["O", 0.1028, 0.1284, 0.7404], ["Y", 0.3315, 0.7941, 0.7348], ["O", 0.1444, 0.825, 0.9634], ["Ga", 0.0262, 0.3495, 0.6563], ["O", 0.3951, 0.4336, 0.9148], ["O", 0.8336, 0.6862, 0.6367], ["O", 0.8493, 0.8828, 0.6852], ["O", 0.5361, 0.7992, 0.7131], ["O", 0.9879, 0.6841, 0.9112], ["O", 0.0609, 0.1545, 0.8363], ["O", 0.8201, 0.5523, 0.8544], ["O", 0.3078, 0.3308, 0.7866], ["O", 0.1303, 0.9972, 0.6828], ["O", 0.6494, 0.3202, 0.9636], ["O", 0.1492, 0.5294, 0.9094], ["Y", 0.8239, 0.4497, 0.9317], ["Ga", 0.462, 0.6199, 0.8347], ["Ga", 0.1673, 0.7093, 0.8982], ["O", 0.9118, 0.7779, 0.7344], ["Y", 0.4852, 0.1482, 0.9289], ["O", 0.4902, 0.496, 0.9675], ["Y", 0.1751, 0.3601, 0.7165], ["O", 0.424, 0.219, 0.888], ["Ga", 0.177, 0.177, 0.661], ["O", 0.329, 0.1797, 0.9607], ["O", 0.0112, 0.4989, 0.6361], ["O", 0.3603, 0.4633, 0.8586], ["O", 0.5279, 0.8172, 0.8466], ["O", 0.6014, 0.6035, 0.8146], ["O", 0.3148, 0.6654, 0.637], ["O", 0.5856, 0.1096, 0.8552], ["Ga", 0.6018, 0.992, 0.8268], ["Ga", 0.6091, 0.1258, 0.7771], ["O", 0.9988, 0.008, 0.6358], ["O", 0.5665, 0.5841, 0.6934], ["Ga", 0.7916, 0.6621, 0.8249], ["O", 0.0076, 0.6916, 0.6821], ["O", 0.496, 0.9912, 0.9628], ["O", 0.5025, 0.9925, 0.6361], ["O", 0.5111, 0.3339, 0.8345], ["Ga", 0.9809, 0.8283, 0.6593], ["O", 0.5033, 0.2316, 0.7726], ["Y", 0.1296, 0.3157, 0.871], ["O", 0.0047, 0.496, 0.9652], ["Y", 0.6097, 0.6363, 0.933], ["O", 0.3246, 0.8763, 0.9129], ["O", 0.6794, 0.8357, 0.9644], ["O", 0.4995, 0.5213, 0.6368], ["Y", 0.9518, 0.1113, 0.7804], ["O", 0.1237, 0.4913, 0.6854], ["O", 0.1942, 0.8341, 0.7777], ["Ga", 0.9657, 0.5136, 0.8457], ["O", 0.854, 0.8233, 0.916], ["O", 0.7148, 0.0763, 0.6835], ["O", 0.0177, 0.5993, 0.7457], ["O", 0.2501, 0.997, 0.8381], ["O", 0.9983, 0.9815, 0.9638], ["Ga", 0.0021, 0.7661, 0.7695], ["O", 0.7471, 0.0882, 0.8004], ["Ga", 0.6725, 0.9924, 0.7199], ["Ga", 0.4279, 0.1511, 0.85], ["O", 0.6593, 0.3149, 0.6389], ["O", 0.5433, 0.7938, 0.9152], ["O", 0.8461, 0.1681, 0.9641], ["O", 0.4606, 0.9813, 0.8029], ["O", 0.7253, 0.4527, 0.7119], ["O", 0.0117, 0.189, 0.6808], ["O", 0.0429, 0.5322, 0.8093], ["Ga", 0.8338, 0.6897, 0.8845], ["O", 0.0347, 0.9586, 0.7912], ["O", 0.6423, 0.6704, 0.8758], ["O", 0.8129, 0.9746, 0.741], ["O", 0.77, 0.3177, 0.7659], ["O", 0.141, 0.6734, 0.8593], ["Ga", 0.4949, 0.4235, 0.8805], ["O", 0.5508, 0.0118, 0.7448], ["O", 0.3062, 0.3095, 0.6892], ["O", 0.1626, 0.3238, 0.6348], ["O", 0.1767, 0.3513, 0.9648], ["O", 0.0961, 0.1963, 0.913], ["O", 0.9299, 0.3431, 0.8647], ["Ga", 0.6513, 0.3798, 0.7481], ["Ga", 0.6393, 0.8411, 0.8799], ["Ga", 0.2602, 0.4727, 0.7795], ["O", 0.1466, 0.8203, 0.6367], ["Ga", 0.8399, 0.0244, 0.6605], ["O", 0.483, 0.1569, 0.686], ["Ga", 0.6091, 0.1402, 0.6608], ["Ga", 0.9605, 0.4543, 0.7739], ["Y", 0.6529, 0.6925, 0.7319], ["Ga", 0.9836, 0.8085, 0.9434], ["Ga", 0.9112, 0.6074, 0.7144]]}, "structure_after_r2scan": {"lattice_angstrom": [[9.228, 5.328, 0.0], [-9.228, 5.328, 0.0], [0.0, 0.0, 45.655]], "sites_fractional": [["Si", 0.0018, 0.5005, 0.5998], ["Si", 0.1652, 0.8321, 0.6003], ["Si", 0.0015, 0.0011, 0.5987], ["Si", 0.1687, 0.3323, 0.5986], ["Si", 0.3299, 0.665, 0.6004], ["Si", 0.3339, 0.1686, 0.6009], ["Si", 0.501, 0.5033, 0.6006], ["Si", 0.6704, 0.8376, 0.6003], ["Si", 0.4999, 0.997, 0.6003], ["Si", 0.6669, 0.3293, 0.6018], ["Si", 0.8334, 0.6691, 0.601], ["Si", 0.837, 0.1696, 0.599], ["C", 0.1664, 0.6673, 0.5862], ["C", 0.3335, 0.0004, 0.5874], ["C", 0.1681, 0.1663, 0.5857], ["C", 0.3336, 0.5006, 0.5864], ["C", 0.4996, 0.8308, 0.5868], ["C", 0.5025, 0.3348, 0.5876], ["C", 0.6677, 0.6692, 0.5867], ["C", 0.8353, 0.0024, 0.5861], ["C", 0.6676, 0.1656, 0.5867], ["C", 0.8325, 0.4991, 0.588], ["C", 0.0005, 0.8341, 0.5862], ["C", 0.0021, 0.3349, 0.5857], ["Si", 0.1667, 0.6668, 0.5451], ["Si", 0.3331, 0.0, 0.5456], ["Si", 0.1671, 0.1663, 0.5448], ["Si", 0.3336, 0.5004, 0.5451], ["Si", 0.4997, 0.8323, 0.5454], ["Si", 0.5007, 0.3336, 0.5458], ["Si", 0.6667, 0.6671, 0.5454], ["Si", 0.8333, 0.0001, 0.5448], ["Si", 0.6667, 0.1666, 0.5453], ["Si", 0.8327, 0.4996, 0.5458], ["Si", 0.0001, 0.8334, 0.5451], ["Si", 0.0003, 0.3337, 0.5447], ["C", 0.1667, 0.5, 0.5314], ["C", 0.3333, 0.8333, 0.5314], ["C", 0.1667, 1.0, 0.5314], ["C", 0.3333, 0.3333, 0.5314], ["C", 0.5, 0.6667, 0.5314], ["C", 0.5, 0.1667, 0.5314], ["C", 0.6667, 0.5, 0.5314], ["C", 0.8333, 0.8333, 0.5314], ["C", 0.6667, 1.0, 0.5314], ["C", 0.8333, 0.3333, 0.5314], ["C", 0.0, 0.6667, 0.5314], ["C", 0.0, 0.1667, 0.5314], ["Si", 0.1667, 0.5, 0.4899], ["Si", 0.3333, 0.8333, 0.4899], ["Si", 0.1667, 1.0, 0.4899], ["Si", 0.3333, 0.3333, 0.4899], ["Si", 0.5, 0.6667, 0.4899], ["Si", 0.5, 0.1667, 0.4899], ["Si", 0.6667, 0.5, 0.4899], ["Si", 0.8333, 0.8333, 0.4899], ["Si", 0.6667, 1.0, 0.4899], ["Si", 0.8333, 0.3333, 0.4899], ["Si", 0.0, 0.6667, 0.4899], ["Si", 0.0, 0.1667, 0.4899], ["C", 0.1667, 0.6667, 0.4761], ["C", 0.3333, 0.0, 0.4761], ["C", 0.1667, 0.1667, 0.4761], ["C", 0.3333, 0.5, 0.4761], ["C", 0.5, 0.8333, 0.4761], ["C", 0.5, 0.3333, 0.4761], ["C", 0.6667, 0.6667, 0.4761], ["C", 0.8333, 0.0, 0.4761], ["C", 0.6667, 0.1667, 0.4761], ["C", 0.8333, 0.5, 0.4761], ["C", 0.0, 0.8333, 0.4761], ["C", 0.0, 0.3333, 0.4761], ["Si", 0.1667, 0.6667, 0.4348], ["Si", 0.3333, 0.0, 0.4348], ["Si", 0.1667, 0.1667, 0.4348], ["Si", 0.3333, 0.5, 0.4348], ["Si", 0.5, 0.8333, 0.4348], ["Si", 0.5, 0.3333, 0.4348], ["Si", 0.6667, 0.6667, 0.4348], ["Si", 0.8333, 0.0, 0.4348], ["Si", 0.6667, 0.1667, 0.4348], ["Si", 0.8333, 0.5, 0.4348], ["Si", 0.0, 0.8333, 0.4348], ["Si", 0.0, 0.3333, 0.4348], ["C", 1.0, 0.5, 0.4211], ["C", 0.1667, 0.8333, 0.4211], ["C", 0.0, 0.0, 0.4211], ["C", 0.1667, 0.3333, 0.4211], ["C", 0.3333, 0.6667, 0.4211], ["C", 0.3333, 0.1667, 0.4211], ["C", 0.5, 0.5, 0.4211], ["C", 0.6667, 0.8333, 0.4211], ["C", 0.5, 1.0, 0.4211], ["C", 0.6667, 0.3333, 0.4211], ["C", 0.8333, 0.6667, 0.4211], ["C", 0.8333, 0.1667, 0.4211], ["Si", 1.0, 0.5, 0.3796], ["Si", 0.1667, 0.8333, 0.3796], ["Si", 0.0, 0.0, 0.3796], ["Si", 0.1667, 0.3333, 0.3796], ["Si", 0.3333, 0.6667, 0.3796], ["Si", 0.3333, 0.1667, 0.3796], ["Si", 0.5, 0.5, 0.3796], ["Si", 0.6667, 0.8333, 0.3796], ["Si", 0.5, 1.0, 0.3796], ["Si", 0.6667, 0.3333, 0.3796], ["Si", 0.8333, 0.6667, 0.3796], ["Si", 0.8333, 0.1667, 0.3796], ["C", 0.1667, 0.6667, 0.3658], ["C", 0.3333, 0.0, 0.3658], ["C", 0.1667, 0.1667, 0.3658], ["C", 0.3333, 0.5, 0.3658], ["C", 0.5, 0.8333, 0.3658], ["C", 0.5, 0.3333, 0.3658], ["C", 0.6667, 0.6667, 0.3658], ["C", 0.8333, 0.0, 0.3658], ["C", 0.6667, 0.1667, 0.3658], ["C", 0.8333, 0.5, 0.3658], ["C", 0.0, 0.8333, 0.3658], ["C", 0.0, 0.3333, 0.3658], ["H", 0.1667, 0.6667, 0.3424], ["H", 0.3333, 0.0, 0.3424], ["H", 0.1667, 0.1667, 0.3424], ["H", 0.3333, 0.5, 0.3424], ["H", 0.5, 0.8333, 0.3424], ["H", 0.5, 0.3333, 0.3424], ["H", 0.6667, 0.6667, 0.3424], ["H", 0.8333, 0.0, 0.3424], ["H", 0.6667, 0.1667, 0.3424], ["H", 0.8333, 0.5, 0.3424], ["H", 0.0, 0.8333, 0.3424], ["H", 0.0, 0.3333, 0.3424], ["Si", 0.9984, 0.4986, 0.0015], ["Si", 0.1615, 0.8313, 0.999], ["Si", 0.9978, 0.9956, 0.0001], ["Si", 0.1661, 0.3359, 0.0022], ["Si", 0.3342, 0.6684, 0.0018], ["Si", 0.332, 0.1688, 0.9983], ["Si", 0.4977, 0.4986, 0.0013], ["Si", 0.6702, 0.8344, 0.9995], ["Si", 0.5003, 0.9992, 0.9993], ["Si", 0.6608, 0.3285, 0.9993], ["Si", 0.8289, 0.6616, 0.0004], ["Si", 0.8347, 0.1664, 0.9992], ["C", 0.166, 0.6674, 0.0138], ["C", 0.3318, 0.0003, 0.0118], ["C", 0.1656, 0.1664, 0.0127], ["C", 0.3323, 0.5015, 0.015], ["C", 0.5014, 0.8342, 0.0133], ["C", 0.4971, 0.3307, 0.0139], ["C", 0.6659, 0.666, 0.014], ["C", 0.8344, 0.0003, 0.0138], ["C", 0.6657, 0.1648, 0.013], ["C", 0.8298, 0.4958, 0.0134], ["C", 0.9967, 0.8296, 0.014], ["C", 0.9991, 0.3333, 0.0145], ["Si", 0.1665, 0.667, 0.0553], ["Si", 0.3332, 0.0005, 0.0543], ["Si", 0.1666, 0.1665, 0.0549], ["Si", 0.3332, 0.5005, 0.0558], ["Si", 0.5006, 0.8337, 0.055], ["Si", 0.4993, 0.3322, 0.055], ["Si", 0.667, 0.6669, 0.0551], ["Si", 0.8335, 0.9999, 0.0549], ["Si", 0.6663, 0.1661, 0.0547], ["Si", 0.8323, 0.4989, 0.0551], ["Si", 0.999, 0.8324, 0.0551], ["Si", 0.9995, 0.333, 0.0555], ["C", 0.1667, 0.5, 0.0688], ["C", 0.3333, 0.8333, 0.0688], ["C", 0.1667, 1.0, 0.0688], ["C", 0.3333, 0.3333, 0.0688], ["C", 0.5, 0.6667, 0.0688], ["C", 0.5, 0.1667, 0.0688], ["C", 0.6667, 0.5, 0.0688], ["C", 0.8333, 0.8333, 0.0688], ["C", 0.6667, 1.0, 0.0688], ["C", 0.8333, 0.3333, 0.0688], ["C", 0.0, 0.6667, 0.0688], ["C", 0.0, 0.1667, 0.0688], ["Si", 0.1667, 0.5, 0.1103], ["Si", 0.3333, 0.8333, 0.1103], ["Si", 0.1667, 1.0, 0.1103], ["Si", 0.3333, 0.3333, 0.1103], ["Si", 0.5, 0.6667, 0.1103], ["Si", 0.5, 0.1667, 0.1103], ["Si", 0.6667, 0.5, 0.1103], ["Si", 0.8333, 0.8333, 0.1103], ["Si", 0.6667, 1.0, 0.1103], ["Si", 0.8333, 0.3333, 0.1103], ["Si", 0.0, 0.6667, 0.1103], ["Si", 0.0, 0.1667, 0.1103], ["C", 0.1667, 0.6667, 0.1241], ["C", 0.3333, 0.0, 0.1241], ["C", 0.1667, 0.1667, 0.1241], ["C", 0.3333, 0.5, 0.1241], ["C", 0.5, 0.8333, 0.1241], ["C", 0.5, 0.3333, 0.1241], ["C", 0.6667, 0.6667, 0.1241], ["C", 0.8333, 0.0, 0.1241], ["C", 0.6667, 0.1667, 0.1241], ["C", 0.8333, 0.5, 0.1241], ["C", 0.0, 0.8333, 0.1241], ["C", 0.0, 0.3333, 0.1241], ["Si", 0.1667, 0.6667, 0.1655], ["Si", 0.3333, 0.0, 0.1655], ["Si", 0.1667, 0.1667, 0.1655], ["Si", 0.3333, 0.5, 0.1655], ["Si", 0.5, 0.8333, 0.1655], ["Si", 0.5, 0.3333, 0.1655], ["Si", 0.6667, 0.6667, 0.1655], ["Si", 0.8333, 0.0, 0.1655], ["Si", 0.6667, 0.1667, 0.1655], ["Si", 0.8333, 0.5, 0.1655], ["Si", 0.0, 0.8333, 0.1655], ["Si", 0.0, 0.3333, 0.1655], ["C", 1.0, 0.5, 0.1791], ["C", 0.1667, 0.8333, 0.1791], ["C", 0.0, 0.0, 0.1791], ["C", 0.1667, 0.3333, 0.1791], ["C", 0.3333, 0.6667, 0.1791], ["C", 0.3333, 0.1667, 0.1791], ["C", 0.5, 0.5, 0.1791], ["C", 0.6667, 0.8333, 0.1791], ["C", 0.5, 1.0, 0.1791], ["C", 0.6667, 0.3333, 0.1791], ["C", 0.8333, 0.6667, 0.1791], ["C", 0.8333, 0.1667, 0.1791], ["Si", 1.0, 0.5, 0.2206], ["Si", 0.1667, 0.8333, 0.2206], ["Si", 0.0, 0.0, 0.2206], ["Si", 0.1667, 0.3333, 0.2206], ["Si", 0.3333, 0.6667, 0.2206], ["Si", 0.3333, 0.1667, 0.2206], ["Si", 0.5, 0.5, 0.2206], ["Si", 0.6667, 0.8333, 0.2206], ["Si", 0.5, 1.0, 0.2206], ["Si", 0.6667, 0.3333, 0.2206], ["Si", 0.8333, 0.6667, 0.2206], ["Si", 0.8333, 0.1667, 0.2206], ["C", 0.1667, 0.6667, 0.2344], ["C", 0.3333, 0.0, 0.2344], ["C", 0.1667, 0.1667, 0.2344], ["C", 0.3333, 0.5, 0.2344], ["C", 0.5, 0.8333, 0.2344], ["C", 0.5, 0.3333, 0.2344], ["C", 0.6667, 0.6667, 0.2344], ["C", 0.8333, 0.0, 0.2344], ["C", 0.6667, 0.1667, 0.2344], ["C", 0.8333, 0.5, 0.2344], ["C", 0.0, 0.8333, 0.2344], ["C", 0.0, 0.3333, 0.2344], ["H", 0.1667, 0.6667, 0.2578], ["H", 0.3333, 0.0, 0.2578], ["H", 0.1667, 0.1667, 0.2578], ["H", 0.3333, 0.5, 0.2578], ["H", 0.5, 0.8333, 0.2578], ["H", 0.5, 0.3333, 0.2578], ["H", 0.6667, 0.6667, 0.2578], ["H", 0.8333, 0.0, 0.2578], ["H", 0.6667, 0.1667, 0.2578], ["H", 0.8333, 0.5, 0.2578], ["H", 0.0, 0.8333, 0.2578], ["H", 0.0, 0.3333, 0.2578], ["O", 0.8516, 0.1784, 0.6357], ["Y", 0.2667, 0.0756, 0.7665], ["O", 0.7779, 0.0289, 0.8865], ["Ga", 0.992, 0.9631, 0.7148], ["O", 0.6084, 0.4975, 0.759], ["O", 0.2685, 0.9536, 0.73], ["Y", 0.5066, 0.6954, 0.6654], ["Ga", 0.2617, 0.2821, 0.9391], ["O", 0.9231, 0.8259, 0.8485], ["Ga", 0.1627, 0.6617, 0.6615], ["Y", 0.5265, 0.3752, 0.6702], ["O", 0.8258, 0.6514, 0.9638], ["Ga", 0.0885, 0.9956, 0.8345], ["Ga", 0.5161, 0.4077, 0.7943], ["O", 0.3296, 0.6695, 0.9644], ["O", 0.8709, 0.6291, 0.7918], ["O", 0.7105, 0.2373, 0.9123], ["Ga", 0.4283, 0.831, 0.9388], ["Y", 0.2671, 0.779, 0.8187], ["Ga", 0.308, 0.9835, 0.6908], ["O", 0.3292, 0.1802, 0.6367], ["O", 0.3093, 0.5572, 0.7435], ["O", 0.0646, 0.3377, 0.7686], ["Ga", 0.1661, 0.5071, 0.9479], ["O", 0.3419, 0.6131, 0.8072], ["Ga", 0.7628, 0.1928, 0.8777], ["O", 0.6719, 0.4955, 0.9085], ["O", 0.3095, 0.8058, 0.6868], ["O", 0.6835, 0.857, 0.6367], ["Y", 0.8747, 0.0396, 0.9322], ["O", 0.1093, 0.1196, 0.7388], ["Y", 0.3379, 0.7828, 0.7345], ["O", 0.1453, 0.8234, 0.9634], ["Ga", 0.0255, 0.3423, 0.6562], ["O", 0.3777, 0.4263, 0.9138], ["O", 0.8362, 0.6823, 0.6362], ["O", 0.8557, 0.8727, 0.6846], ["O", 0.5416, 0.7833, 0.712], ["O", 0.9908, 0.6874, 0.9108], ["O", 0.0949, 0.1606, 0.8452], ["O", 0.8278, 0.5528, 0.8557], ["O", 0.3219, 0.3297, 0.7842], ["O", 0.1368, 0.9906, 0.682], ["O", 0.6499, 0.3202, 0.9635], ["O", 0.1568, 0.5362, 0.91], ["Y", 0.8239, 0.4523, 0.9321], ["Ga", 0.4766, 0.6188, 0.8339], ["Ga", 0.1714, 0.7138, 0.8985], ["O", 0.9266, 0.7701, 0.7335], ["Y", 0.4894, 0.1516, 0.9284], ["O", 0.4864, 0.4936, 0.9666], ["Y", 0.179, 0.3523, 0.7164], ["O", 0.4403, 0.2247, 0.8852], ["Ga", 0.1783, 0.1713, 0.6602], ["O", 0.3305, 0.1778, 0.961], ["O", 0.0158, 0.4949, 0.6358], ["O", 0.3859, 0.4592, 0.8573], ["O", 0.5343, 0.8139, 0.8457], ["O", 0.6148, 0.6029, 0.8134], ["O", 0.3187, 0.6611, 0.6366], ["O", 0.5987, 0.1084, 0.8546], ["Ga", 0.6129, 0.9914, 0.8262], ["Ga", 0.6107, 0.116, 0.7755], ["O", 0.0011, 0.0039, 0.6355], ["O", 0.5772, 0.5732, 0.6921], ["Ga", 0.8036, 0.6599, 0.825], ["O", 0.0135, 0.6838, 0.6812], ["O", 0.4976, 0.9936, 0.9626], ["O", 0.5032, 0.9893, 0.6356], ["O", 0.5385, 0.31, 0.8243], ["Ga", 0.9856, 0.82, 0.6585], ["O", 0.5043, 0.2115, 0.7643], ["Y", 0.1554, 0.3283, 0.8754], ["O", 0.004, 0.4973, 0.9651], ["Y", 0.614, 0.6428, 0.9339], ["O", 0.329, 0.8821, 0.9127], ["O", 0.6782, 0.838, 0.964], ["O", 0.5005, 0.5145, 0.6361], ["Y", 0.9508, 0.0972, 0.777], ["O", 0.1252, 0.4827, 0.6853], ["O", 0.2013, 0.8288, 0.7788], ["Ga", 0.9726, 0.5101, 0.8469], ["O", 0.8586, 0.8265, 0.9165], ["O", 0.7157, 0.0645, 0.683], ["O", 0.0246, 0.5871, 0.7462], ["O", 0.2644, 0.9934, 0.8381], ["O", 0.9995, 0.9811, 0.9642], ["Ga", 0.0127, 0.7484, 0.7682], ["O", 0.754, 0.0783, 0.7988], ["Ga", 0.6749, 0.9766, 0.7189], ["Ga", 0.4438, 0.1538, 0.8475], ["O", 0.6598, 0.3085, 0.6383], ["O", 0.5295, 0.7809, 0.9144], ["O", 0.8473, 0.1706, 0.9642], ["O", 0.4694, 0.9775, 0.8023], ["O", 0.7393, 0.4411, 0.7097], ["O", 0.013, 0.1804, 0.6803], ["O", 0.0453, 0.5238, 0.8101], ["Ga", 0.8471, 0.7041, 0.8839], ["O", 0.0506, 0.9737, 0.7933], ["O", 0.6548, 0.6781, 0.8764], ["O", 0.8179, 0.9603, 0.7392], ["O", 0.7758, 0.3071, 0.7649], ["O", 0.1475, 0.6733, 0.8595], ["Ga", 0.5019, 0.4256, 0.8842], ["O", 0.5543, 0.991, 0.7446], ["O", 0.3084, 0.3049, 0.6881], ["O", 0.1623, 0.3191, 0.6346], ["O", 0.175, 0.3541, 0.9655], ["O", 0.0973, 0.194, 0.9155], ["O", 0.9414, 0.3425, 0.8661], ["Ga", 0.6574, 0.3655, 0.7451], ["Ga", 0.6366, 0.8402, 0.8806], ["Ga", 0.2654, 0.4659, 0.7795], ["O", 0.1489, 0.8161, 0.6362], ["Ga", 0.8429, 0.0159, 0.66], ["O", 0.4869, 0.1485, 0.6858], ["Ga", 0.6139, 0.1338, 0.6603], ["Ga", 0.9637, 0.4402, 0.775], ["Y", 0.6708, 0.6867, 0.7297], ["Ga", 0.9857, 0.8102, 0.944], ["Ga", 0.9236, 0.5946, 0.7137]]}, "definitions": "The barrier for holes is the channel's valence edge less the insulator's, and that for electrons is the insulator's conduction edge less the channel's. By our own rule, the glass's valence edge passes over one filled level for every 20 anions, which in oxides usually puts it 0.2 to 0.7 eV under the highest, and with nitrogen can put it further. Its conduction edge passes over up to as many empty levels that are spread over fewer than ten atoms.", "run_times": ["r²SCAN and HSE06 on the channel's crystal (8 atoms): 8 s on 16 vCPUs (Intel Xeon).", "melt, quench and vibrations of the glass with PET-MAD, 6 runs (115 atoms): 2,493 to 2,581 s each on 4 vCPUs (AMD EPYC).", "r²SCAN relaxation of the glass in the DFT code, 6 runs (115 atoms): 159 to 598 s each on 16 vCPUs (AMD EPYC, Intel Xeon).", "levels of the glass in the DFT code, once with HSE06 and twice with dielectric-dependent PBE0, 6 runs (115 atoms): 374 to 650 s each on 16 vCPUs (AMD EPYC).", "melt and quench of the insulator on the channel with PET-MAD, 10 runs (290 atoms): 979 to 1,820 s each on 16 vCPUs (AMD EPYC, Intel Xeon).", "r²SCAN relaxation of the stack in the DFT code, 10 runs (386 atoms): 219 to 975 s each on 16 vCPUs (Intel Xeon)."]}